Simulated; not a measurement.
{"formula": "CuO", "space_group": "P4_2/mmc", "property": "Bader charges", "method": {"name": "r²SCAN, with Bader's analysis of the density", "program": "our DFT code", "known_error": "In our tests on over 100 crystals, our DFT code's and VASP's mean charges of an element differed by 0.01 e in the median, and by about 0.3 e at most, in perchlorates, where our DFT code's match a calculation with all the electrons."}, "notes": ["A Bader charge is not an oxidation state: in a salt it's usually smaller, and in an alloy it also counts how the atoms share the space.", "Our own script averages the atoms' charges, and gives any maximum of the density on a bond between two like atoms of a non-metal or metalloid to those atoms.", "The remaining notes are on the crystal's structure and ground state.", "A real form can lie above another if it is made at high pressure or temperature. DFT can also misrank two forms, as r²SCAN puts rutile above anatase, and hcp Co above bcc.", "r²SCAN binds monovalent Cu in oxides too weakly against divalent Cu and the metal, by about 0.1 eV for each Cu atom in our test against measurement. So it makes Cu₂O unstable against CuO and Cu, though the real one is stable.", "r²SCAN can choose the wrong magnetic order, or give one to a crystal that really has none."], "caution": "The crystal's structure or ground state is in some doubt; see the notes after the results.", "structure": {"cell": {"a": 2.894, "c": 5.141}, "sites": [["Cu", "2c", 0, 0.5, 0], ["O", "2e", 0, 0, 0.25]], "relaxed_in": "r²SCAN", "starting_structure": "a measured one from the Crystallography Open Database"}, "values": {"mean_charges_e": {"Cu": 1.09, "O": -1.09}, "mean_basin_volumes_Å3": {"Cu": 10.6, "O": 11.0}}, "ground_state": {"method": "r²SCAN", "program": "our DFT code", "energy_above_hull_meV_per_atom": 9, "magnetic_order": "antiferromagnetic"}, "notes_on_the_results": {"notes": ["The remaining notes are on the crystal's structure and ground state.", "Its volume ends 6% larger than in the measured structure from which it began, which is beyond the usual error.", "The crystal's relaxation began in space group C2/c with 4 atoms in the primitive cell, and ended within 0.03 Å of the higher symmetry of space group P4_2/mmc.", "The crystal lies 9 meV per atom above another structure of this formula, one from the Materials Project in space group C2/c. That structure was calculated in its measured magnetic order, which our search of orders doesn't reach.", "Without a U, the gap in r²SCAN of a compound with moments on an open d shell can be several times too narrow."]}, "run_times": {"this_property": ["Our DFT code, r²SCAN single point with Bader charges (8 atoms, 512 k-points, spin-polarised): 19 s on 16 vCPUs (AMD EPYC)."]}}